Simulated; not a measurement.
{"series": "infrared bands: on α-cristobalite SiO₂(101) with 4.9 single silanols per nm²: first HfL₄ binds at O–H and loses L as HL; and in this step H₂S replaces the grafted group's L with SH, releasing HL", "what_changes": "the ligand L", "about": "These values are gathered from the members' own records, and the series may have further members that aren't given here. A pair of members is compared in the methods that have both. The methods disagree on it if two put it in opposite orders, each by more than any stated margin, and it's otherwise too close to tell if one is within that margin. Signs are counted likewise. A percentage is null where the mean size is within the margin. Agreement between methods doesn't show that they're right.", "quantities": [{"quantity": "the harmonic wavenumber of the mean O–H stretch of weakly hydrogen-bonded OH on A and M, after the step, in cm⁻¹", "methods_and_checks": ["Plane-wave PAW DFT on slabs in VASP 6.6.1, with each method's force constants at its own minimum, for the atoms around the named group alone. In the quantity's name, M stands for an added group's central atom, A for one of the face's own atoms other than C, N, O or a chalcogen, and Hal for a halogen. A mean is over r²SCAN+rVV10's modes of that motion, by our code's assignment, whatever their phase or intensity, so neither it nor a highest mode need be where a member's band peaks. The other methods' modes are matched to those. Anharmonicity, which these values lack, lowers a stretch of H by about 4%, or more if it's hydrogen-bonded. Against 27 measured bands of groups on oxides and nitrides, mostly as powders or films, r²SCAN+rVV10's wavenumbers (with anharmonicity for stretches of H, and otherwise harmonic) are a median 1.5% off, or 27 cm⁻¹, with 11 too high. 25 are within 6%, and the worst is 9% off. Of 24 differences of 20 cm⁻¹ or more between like bands, 19 have the right sign, and their median error is 60%. 2 more measured bands couldn't be matched with a calculated one. 1 hadn't finished, and couldn't turn the verdict. That missed our marks, which were a median of 2.5%, nine in ten within 6%, four signs in five, and differences to 50%."], "members": [{"member": "Br", "note": "Here it's the mean O–H stretch of weakly hydrogen-bonded OH on Hf and Si.", "r²SCAN+rVV10": 3592.0, "rev-vdW-DF2": 3452.0, "PBEsol": 3361.0, "HSE06-D3(BJ)": 3694.0}, {"member": "Cl", "note": "Here it's the mean O–H stretch of weakly hydrogen-bonded OH on Hf and Si.", "r²SCAN+rVV10": 3594.0, "rev-vdW-DF2": 3453.0, "PBEsol": 3358.0}, {"member": "I", "note": "Here it's the mean O–H stretch of weakly hydrogen-bonded OH on Hf and Si.", "r²SCAN+rVV10": 3600.0, "rev-vdW-DF2": 3461.0, "PBEsol": 3333.0}, {"member": "OMe", "note": "Here it's the mean O–H stretch of weakly hydrogen-bonded OH on Hf and Si.", "r²SCAN+rVV10": 3621.0, "rev-vdW-DF2": 3468.0, "PBEsol": 3315.0}], "agreement": {"margin": 10.0, "all methods": {"on_each_member's_sign": {"agree": 4, "disagree": 0}, "on_each_pair's_order": {"agree": 0, "disagree": 3, "too_close_to_tell": 3}}, "rev-vdW-DF2 against r²SCAN+rVV10": {"on_each_member's_sign": {"agree": 4, "disagree": 0}, "on_each_pair's_order": {"agree": 2, "disagree": 0, "too_close_to_tell": 4}, "mean_difference": -143.0, "mean_absolute_difference_as_percent_of_the_mean_size": 4.0, "mean_absolute_difference_in_changes_between_members_as_percent_of_their_mean_size": 46.2}, "PBEsol against r²SCAN+rVV10": {"on_each_member's_sign": {"agree": 4, "disagree": 0}, "on_each_pair's_order": {"agree": 0, "disagree": 3, "too_close_to_tell": 3}, "mean_difference": -260.0, "mean_absolute_difference_as_percent_of_the_mean_size": 7.2, "mean_absolute_difference_in_changes_between_members_as_percent_of_their_mean_size": 275.3}}}, {"quantity": "the harmonic wavenumber of the mean O–H stretch of hydrogen-bonded OH on A, after the step, in cm⁻¹", "methods_and_checks": ["Plane-wave PAW DFT on slabs in VASP 6.6.1, with each method's force constants at its own minimum, for the atoms around the named group alone. In the quantity's name, M stands for an added group's central atom, A for one of the face's own atoms other than C, N, O or a chalcogen, and Hal for a halogen. A mean is over r²SCAN+rVV10's modes of that motion, by our code's assignment, whatever their phase or intensity, so neither it nor a highest mode need be where a member's band peaks. The other methods' modes are matched to those. Anharmonicity, which these values lack, lowers a stretch of H by about 4%, or more if it's hydrogen-bonded. Against 27 measured bands of groups on oxides and nitrides, mostly as powders or films, r²SCAN+rVV10's wavenumbers (with anharmonicity for stretches of H, and otherwise harmonic) are a median 1.5% off, or 27 cm⁻¹, with 11 too high. 25 are within 6%, and the worst is 9% off. Of 24 differences of 20 cm⁻¹ or more between like bands, 19 have the right sign, and their median error is 60%. 2 more measured bands couldn't be matched with a calculated one. 1 hadn't finished, and couldn't turn the verdict. That missed our marks, which were a median of 2.5%, nine in ten within 6%, four signs in five, and differences to 50%."], "members": [{"member": "Br", "note": "Here it's the mean O–H stretch of hydrogen-bonded OH on Si.", "r²SCAN+rVV10": 3406.0, "rev-vdW-DF2": 3263.0, "PBEsol": 3182.0, "HSE06-D3(BJ)": 3500.0}, {"member": "I", "note": "Here it's the mean O–H stretch of hydrogen-bonded OH on Si.", "r²SCAN+rVV10": 3424.0, "rev-vdW-DF2": 3277.0, "PBEsol": 3193.0}], "agreement": {"margin": 10.0, "all methods": {"on_each_member's_sign": {"agree": 2, "disagree": 0}, "on_each_pair's_order": {"agree": 1, "disagree": 0}}, "rev-vdW-DF2 against r²SCAN+rVV10": {"on_each_member's_sign": {"agree": 2, "disagree": 0}, "on_each_pair's_order": {"agree": 1, "disagree": 0}, "mean_difference": -145.0, "mean_absolute_difference_as_percent_of_the_mean_size": 4.2, "mean_absolute_difference_in_changes_between_members_as_percent_of_their_mean_size": 22.2}, "PBEsol against r²SCAN+rVV10": {"on_each_member's_sign": {"agree": 2, "disagree": 0}, "on_each_pair's_order": {"agree": 1, "disagree": 0}, "mean_difference": -228.0, "mean_absolute_difference_as_percent_of_the_mean_size": 6.7, "mean_absolute_difference_in_changes_between_members_as_percent_of_their_mean_size": 38.9}}}, {"quantity": "the harmonic wavenumber of the mean S–H stretch of SH on M, after the step, in cm⁻¹", "methods_and_checks": ["Plane-wave PAW DFT on slabs in VASP 6.6.1, with each method's force constants at its own minimum, for the atoms around the named group alone. In the quantity's name, M stands for an added group's central atom, A for one of the face's own atoms other than C, N, O or a chalcogen, and Hal for a halogen. A mean is over r²SCAN+rVV10's modes of that motion, by our code's assignment, whatever their phase or intensity, so neither it nor a highest mode need be where a member's band peaks. The other methods' modes are matched to those. Anharmonicity, which these values lack, lowers a stretch of H by about 4%, or more if it's hydrogen-bonded. Against 27 measured bands of groups on oxides and nitrides, mostly as powders or films, r²SCAN+rVV10's wavenumbers (with anharmonicity for stretches of H, and otherwise harmonic) are a median 1.5% off, or 27 cm⁻¹, with 11 too high. 25 are within 6%, and the worst is 9% off. Of 24 differences of 20 cm⁻¹ or more between like bands, 19 have the right sign, and their median error is 60%. 2 more measured bands couldn't be matched with a calculated one. 1 hadn't finished, and couldn't turn the verdict. That missed our marks, which were a median of 2.5%, nine in ten within 6%, four signs in five, and differences to 50%."], "members": [{"member": "Br", "note": "Here it's the mean S–H stretch of SH on Hf.", "r²SCAN+rVV10": 2661.0, "rev-vdW-DF2": 2561.0, "PBEsol": 2577.0, "HSE06-D3(BJ)": 2705.0}, {"member": "Cl", "note": "Here it's the mean S–H stretch of SH on Hf.", "r²SCAN+rVV10": 2668.0, "rev-vdW-DF2": 2568.0, "PBEsol": 2589.0}, {"member": "I", "note": "Here it's the mean S–H stretch of SH on Hf.", "r²SCAN+rVV10": 2652.0, "rev-vdW-DF2": 2549.0, "PBEsol": 2564.0}, {"member": "OMe", "note": "Here it's the mean S–H stretch of SH on Hf.", "r²SCAN+rVV10": 2688.0, "rev-vdW-DF2": 2589.0, "PBEsol": 2614.0}], "agreement": {"margin": 10.0, "all methods": {"on_each_member's_sign": {"agree": 4, "disagree": 0}, "on_each_pair's_order": {"agree": 4, "disagree": 0, "too_close_to_tell": 2}}, "rev-vdW-DF2 against r²SCAN+rVV10": {"on_each_member's_sign": {"agree": 4, "disagree": 0}, "on_each_pair's_order": {"agree": 4, "disagree": 0, "too_close_to_tell": 2}, "mean_difference": -100.0, "mean_absolute_difference_as_percent_of_the_mean_size": 3.8, "mean_absolute_difference_in_changes_between_members_as_percent_of_their_mean_size": 10.4}, "PBEsol against r²SCAN+rVV10": {"on_each_member's_sign": {"agree": 4, "disagree": 0}, "on_each_pair's_order": {"agree": 4, "disagree": 0, "too_close_to_tell": 2}, "mean_difference": -81.2, "mean_absolute_difference_as_percent_of_the_mean_size": 3.0, "mean_absolute_difference_in_changes_between_members_as_percent_of_their_mean_size": 40.9}}}, {"quantity": "the harmonic wavenumber of the highest heavy-atom stretch of SH on M, after the step, in cm⁻¹", "methods_and_checks": ["Plane-wave PAW DFT on slabs in VASP 6.6.1, with each method's force constants at its own minimum, for the atoms around the named group alone. In the quantity's name, M stands for an added group's central atom, A for one of the face's own atoms other than C, N, O or a chalcogen, and Hal for a halogen. A mean is over r²SCAN+rVV10's modes of that motion, by our code's assignment, whatever their phase or intensity, so neither it nor a highest mode need be where a member's band peaks. The other methods' modes are matched to those. Anharmonicity, which these values lack, lowers a stretch of H by about 4%, or more if it's hydrogen-bonded. Against 27 measured bands of groups on oxides and nitrides, mostly as powders or films, r²SCAN+rVV10's wavenumbers (with anharmonicity for stretches of H, and otherwise harmonic) are a median 1.5% off, or 27 cm⁻¹, with 11 too high. 25 are within 6%, and the worst is 9% off. Of 24 differences of 20 cm⁻¹ or more between like bands, 19 have the right sign, and their median error is 60%. 2 more measured bands couldn't be matched with a calculated one. 1 hadn't finished, and couldn't turn the verdict. That missed our marks, which were a median of 2.5%, nine in ten within 6%, four signs in five, and differences to 50%."], "members": [{"member": "Br", "note": "Here it's the highest heavy-atom stretch of SH on Hf.", "r²SCAN+rVV10": 338.0, "rev-vdW-DF2": 329.0, "PBEsol": 334.0, "HSE06-D3(BJ)": 337.0}, {"member": "I", "note": "Here it's the highest heavy-atom stretch of SH on Hf.", "r²SCAN+rVV10": 337.0, "rev-vdW-DF2": 329.0, "PBEsol": 331.0}], "agreement": {"margin": 10.0, "all methods": {"on_each_member's_sign": {"agree": 2, "disagree": 0}, "on_each_pair's_order": {"agree": 0, "disagree": 0, "too_close_to_tell": 1}}, "rev-vdW-DF2 against r²SCAN+rVV10": {"on_each_member's_sign": {"agree": 2, "disagree": 0}, "on_each_pair's_order": {"agree": 0, "disagree": 0, "too_close_to_tell": 1}, "mean_difference": -8.5, "mean_absolute_difference_as_percent_of_the_mean_size": 2.5, "mean_absolute_difference_in_changes_between_members_as_percent_of_their_mean_size": null}, "PBEsol against r²SCAN+rVV10": {"on_each_member's_sign": {"agree": 2, "disagree": 0}, "on_each_pair's_order": {"agree": 0, "disagree": 0, "too_close_to_tell": 1}, "mean_difference": -5.0, "mean_absolute_difference_as_percent_of_the_mean_size": 1.5, "mean_absolute_difference_in_changes_between_members_as_percent_of_their_mean_size": null}}}]}